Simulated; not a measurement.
{"formula": "KNa2IrCl6", "space_group": "R3", "property": "Bader charges", "method": {"name": "r²SCAN+rVV10, with Bader's analysis of the density", "program": "our DFT code", "known_error": "In our tests on over 100 crystals, our DFT code's and VASP's mean charges of an element differed by 0.01 e in the median, and by about 0.3 e at most, in perchlorates, where our DFT code's match a calculation with all the electrons."}, "notes": ["A Bader charge is not an oxidation state: in a salt it's usually smaller, and in an alloy it also counts how the atoms share the space.", "Our own script averages the atoms' charges, and gives any maximum of the density on a bond between two like atoms of a non-metal or metalloid to those atoms.", "The values leave out spin–orbit coupling.", "The remaining notes are on the crystal's structure and ground state.", "In our tests on compounds of Rh, Ir, Pd, Pt or Au with oxygen or a halogen, the gap in r²SCAN+rVV10 was typically 30 to 50% narrower than HSE06's, which may itself be too wide.", "With spin–orbit coupling a gap in r²SCAN+rVV10 is usually too narrow, so it needn't be nearer the real one than the gap without."], "values": {"mean_charges_e": {"K": 0.85, "Na": 0.88, "Ir": 1.07, "Cl": -0.61}, "mean_basin_volumes_Å3": {"K": 20.5, "Na": 9.4, "Ir": 15.0, "Cl": 31.9}}, "structure": {"cell": {"a": 6.826, "c": 18.482}, "sites": [["K", "3a", 0, 0, 0], ["Na", "3a", 0, 0, 0.1905], ["Na", "3a", 0, 0, 0.7075], ["Ir", "3a", 0, 0, 0.5135], ["Cl", "9b", 0.0481, 0.3771, 0.1076], ["Cl", "9b", 0.0684, 0.6858, 0.2566]], "relaxed_in": "r²SCAN+rVV10", "starting_structure": "a calculated one from the Alexandria database"}, "ground_state": {"method": "r²SCAN+rVV10", "program": "our DFT code", "energy_above_hull_meV_per_atom": 58, "magnetic_order": "none"}, "run_times": {"this_property": ["Our DFT code, r²SCAN+rVV10 single point with Bader charges (10 atoms, 196 k-points): 24 s on 4 vCPUs (Intel Xeon)."]}}